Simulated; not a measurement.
{"formula": "BaCa3Pd", "space_group": "Pm-3m", "property": "Bader charges", "method": {"name": "r²SCAN, with Bader's analysis of the density", "program": "our DFT code", "known_error": "In our tests on over 100 crystals, our DFT code's and VASP's mean charges of an element differed by 0.01 e in the median, and by about 0.3 e at most, in perchlorates, where our DFT code's match a calculation with all the electrons."}, "notes": ["A Bader charge is not an oxidation state: in a salt it's usually smaller, and in an alloy it also counts how the atoms share the space.", "Our own script averages the atoms' charges, and gives any maximum of the density on a bond between two like atoms of a non-metal or metalloid to those atoms.", "Electrons between the atoms, as in an electride, count as an atom's unless the density has a maximum there.", "The remaining notes are on the crystal's structure and ground state.", "r²SCAN can give a metal moments that are too large, or that the real one lacks, and can choose the wrong order."], "values": {"mean_charges_e": {"Ba": 0.62, "Ca": 1.03, "Pd": -3.72}, "mean_basin_volumes_Å3": {"Ba": 45.9, "Ca": 24.0, "Pd": 77.5}}, "structure": {"cell": {"a": 5.804}, "sites": [["Ba", "1a", 0, 0, 0], ["Ca", "3c", 0, 0.5, 0.5], ["Pd", "1b", 0.5, 0.5, 0.5]], "relaxed_in": "r²SCAN", "starting_structure": "a calculated one from the Alexandria database"}, "ground_state": {"method": "r²SCAN", "program": "our DFT code", "energy_above_hull_meV_per_atom": 21, "magnetic_order": "ferromagnetic"}, "run_times": {"this_property": ["Our DFT code, r²SCAN single point with Bader charges, 2 runs (5 atoms, 500 k-points, spin-polarised): 37 to 65 s each on 4 vCPUs (AMD EPYC)."]}}